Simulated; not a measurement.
{"formula": "Y2FeRu3", "space_group": "R-3m", "property": "magnetocrystalline anisotropy and orbital moments", "method": {"name": "r²SCAN with spin–orbit coupling, in the projected form, by second variation, summed by tetrahedra", "program": "dft", "known_error": "On 20 ferromagnetic metals in our tests, given their measured structures and orders, it had the measured easy direction for 16 and the anisotropy constant within a factor of two for 10, but another order can reverse its sign. r²SCAN has no unique form for spins that can tilt. On 60 random magnets with small cells, in the DFT code but with smearing, older PAW data and coarser k-meshes, the spin–orbit part in its multicollinear form, which we trust less, differed from the projected form's by a median of 21%, and had the other sign for 6. In the projected form, second variation came within 10% of self-consistent runs for 56 of the 58 of those that had both."}, "notes": ["The anisotropy is for 0 K, and includes the dipolar energy. We haven't tested the orbital moments against measurements.", "The remaining notes are on the crystal's structure and ground state.", "r²SCAN can give a metal moments that are too large, or that the real one lacks, and can choose the wrong order."], "structure": {"cell": {"a": 5.368, "c": 12.565}, "sites": [["Y", "6c", 0, 0, 0.3752], ["Fe", "3a", 0, 0, 0], ["Ru", "9d", 0.5, 0, 0.5]], "relaxed_in": "r²SCAN", "starting_structure": "a calculated one from the Alexandria database"}, "values": {"anisotropy_constant_MJ_per_m3": -0.77, "anisotropy_energy_meV_per_magnetic_atom": -0.5, "easy_plane_at_right_angles_to": "c", "direction_is_clear_of_the_k_point_error": true, "field_that_turns_it_out_of_the_plane_T": 8.3, "spin_magnetisation_T": 0.23, "orbital_moments_μB": {"spins along c": {"Y": -0.007, "Fe": 0.063, "Ru": -0.005}, "spins along a": {"Y": 0.0, "Fe": 0.064, "Ru": -0.001}}}, "ground_state": {"method": "r²SCAN", "program": "dft", "energy_above_hull_meV_per_atom": 0, "magnetic_order": "ferromagnetic"}, "notes_on_the_results": {"notes": ["Spin–orbit coupling is added to the collinear state by second variation. In r²SCAN the spin moments within atomic spheres are Y −0.10, Fe 2.87, Ru −0.07 μB.", "The spins lie in the plane at right angles to c. Along c they cost 0.50 meV per magnetic atom more, so K = −0.77 MJ/m³, to within about 0.06 from the k-points and how they are summed.", "In meV per magnetic atom, the energy along a less that along c is made of −0.51 from spin–orbit coupling in second variation with smearing, +0.01 from removing the smearing and +0.00 from the dipolar fields between the atoms (without a sample's shape). Half the change in each element's spin–orbit energy is Y −0.05, Fe −0.02, Ru −0.45. That splits what two elements cause together equally between them, and would add up to the first part if second order were exact.", "Orbital moments are means over a site's atoms, projected on orthogonalised (Löwdin) atomic orbitals, in second variation, and positive where parallel to the atom's spin.", "As a magnet it has no easy axis, and so no magnetic hardness.", "The dipolar part is summed over the spin density of the run without spin–orbit coupling. It leaves out each atom's field on itself, taking an atom to be all the points that lie nearest to it.", "In its projected form, r²SCAN sees the spin density only along the direction that is being tested, so a tilt of the spins away from that direction has no exchange field.", "The finest k-mesh has 2,744 points. The directions' energies are summed on it by tetrahedra, which have no smearing but converge more slowly with the k-mesh. The density, the spin and orbital moments and the elements' shares have a Gaussian smearing of 0.1 eV. The PAW data and the cutoff, of 561 eV, are the defaults of the DFT code."]}, "run_times": {"this_property": ["r²SCAN single point (6 atoms, 7×7×7 k-mesh, spin-polarised): 29 s on 4 vCPUs (Intel Xeon).", "NumPy and SciPy, dipolar sum over the spin density: 4 s on 4 vCPUs (Intel Xeon).", "r²SCAN single point with force-theorem magnetic anisotropy, continued from the converged state (6 atoms, 7×7×7 k-mesh, 14×14×14 k-mesh for the non-self-consistent bands, spin-polarised): 3.4 min on 4 vCPUs (Intel Xeon).", "Together these used 16 vCPU-minutes."]}}